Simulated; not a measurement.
{"formula": "Co7B3", "space_group": "P6_3mc", "property": "electric field gradients and quadrupole couplings", "method": {"name": "r²SCAN", "program": "dft", "known_error": "In our tests on 74 crystals, none a known magnet or with a U, 83 quadrupole couplings lay typically 10% from the measured ones, but small ones can be far off, and in four salts with nearly degenerate d orbitals Fe's Mössbauer splittings were mostly 1.6 to 3 times too large."}, "notes": ["The gradients are for atoms at rest. Vzz is the tensor's principal value of largest size. A coupling is the size of eQVzz/h, for the isotope's tabulated quadrupole moment Q (Stone, IAEA, INDC(NDS)-0833, 2021). A site's number counts its element's sites in the structure's order.", "The gradients are those of the magnetic state, whose order, uneven filling of the orbitals or slight distortion can give a site a gradient or an asymmetry that the structure's symmetry forbids. Where it makes a site's atoms differ, the largest is given. An NQR line leaves out the hyperfine field of that order, which would split it.", "The remaining notes are on the crystal's structure and ground state.", "r²SCAN puts the magnetic metals Cr, Fe and Co too low in energy beside many of their compounds, so one that has been made can seem unstable, most of all where that element is among its competing phases.", "r²SCAN can give a metal moments that are too large, or that the real one lacks, and can choose the wrong order."], "caution": "Some of these results are doubtful; see the notes after them.", "structure": {"cell": {"a": 6.962, "c": 4.285}, "sites": [["Co", "2b", "1/3", "2/3", 0], ["Co", "6c", 0.1234, 0.8766, 0.2074], ["Co", "6c", 0.4596, 0.5404, 0.4911], ["B", "6c", 0.1882, 0.8118, 0.7694]], "relaxed_in": "r²SCAN", "starting_structure": "a guess, made by putting other elements into another crystal's structure, and relaxing or resizing it with learned potentials"}, "values": {"sites": {"Co1": {"Vzz_1e21_V_per_m2": 0.58, "asymmetry": 0.0, "isotope": "59Co", "quadrupole_coupling_size_MHz": 5.86, "highest_NQR_line_MHz": 1.26}, "Co2": {"Vzz_1e21_V_per_m2": 3.28, "asymmetry": 0.91, "isotope": "59Co", "quadrupole_coupling_size_MHz": 33.3, "highest_NQR_line_MHz": 6.49}, "Co3": {"Vzz_1e21_V_per_m2": -3.21, "asymmetry": 0.83, "isotope": "59Co", "quadrupole_coupling_size_MHz": 32.6, "highest_NQR_line_MHz": 6.47}, "B": {"Vzz_1e21_V_per_m2": -0.52, "asymmetry": 0.23, "Vzz_axis": "at 44° to its shortest bond (to Co)", "isotope": "11B", "quadrupole_coupling_size_MHz": 0.508, "highest_NQR_line_MHz": 0.256}}}, "ground_state": {"method": "r²SCAN", "program": "dft", "energy_above_hull_meV_per_atom": 38, "magnetic_order": "ferromagnetic"}, "notes_on_the_results": {"notes": ["By Löwdin's projections, B's p orbital along the axis of Vzz holds 0.99 electrons, and the two across it 0.96 each on average. These counts move charge from anions to cations, so they compare only between sites with like neighbours, and to about 0.03 electron. In our tests an imbalance of under 0.2 electron followed the gradient poorly.", "At Co1, Co2 and Co3, a coarser mesh of k-points may change the gradient by up to a quarter, or by 0.04 × 10²¹ V/m² where it is small.", "Where the asymmetry is near 1, Vzz's sign and axis say little."]}, "run_times": {"this_property": ["r²SCAN single point with electric field gradients, 2 runs (20 atoms, spin-polarised): 79 s (588 k-points) and 2.1 min (1,215 k-points) on 16 vCPUs (AMD EPYC).", "r²SCAN single point (20 atoms, 588 k-points, spin-polarised): 1.7 min on 16 vCPUs (AMD EPYC).", "Together these used 81 vCPU-minutes."]}}